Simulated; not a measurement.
{"formula": "Sc6Co5Cu", "space_group": "Immm", "property": "Bader charges", "method": {"name": "r²SCAN, with Bader's analysis of the density", "program": "our DFT code", "known_error": "In our tests on over 100 crystals, our DFT code's and VASP's mean charges of an element differed by 0.01 e in the median, and by about 0.3 e at most, in perchlorates, where our DFT code's match a calculation with all the electrons."}, "notes": ["Sites are numbered by element in the order of the structure's list, and are given only where an element's atoms differ by 0.05 e or more.", "A Bader charge is not an oxidation state: in a salt it's usually smaller, and in an alloy it also counts how the atoms share the space.", "Our own script averages the atoms' charges, and gives any maximum of the density on a bond between two like atoms of a non-metal or metalloid to those atoms.", "Electrons between the atoms, as in an electride, count as an atom's unless the density has a maximum there.", "The remaining notes are on the crystal's structure and ground state.", "r²SCAN puts the magnetic metals Cr, Fe and Co too low in energy beside many of their compounds, so one that has been made can seem unstable, most of all where that element is among its competing phases.", "r²SCAN can give a metal moments that are too large, or that the real one lacks, and can choose the wrong order."], "structure": {"cell": {"a": 4.479, "b": 6.347, "c": 13.397}, "sites": [["Sc", "4g", 0, 0.241, 0], ["Sc", "8l", 0, 0.2547, 0.3299], ["Co", "2b", 0, 0.5, 0.5], ["Co", "4i", 0, 0, 0.1661], ["Co", "4j", 0.5, 0, 0.3345], ["Cu", "2c", 0.5, 0.5, 0]], "relaxed_in": "r²SCAN", "starting_structure": "a calculated one from the Alexandria database"}, "values": {"mean_charges_e": {"Sc": 1.44, "Co": -1.45, "Cu": -1.4}, "charges_of_unlike_sites_e": {"Co1": -1.44, "Co2": -1.48, "Co3": -1.42}, "mean_basin_volumes_Å3": {"Sc": 10.9, "Co": 20.7, "Cu": 21.2}}, "ground_state": {"method": "r²SCAN", "program": "our DFT code", "energy_above_hull_meV_per_atom": 3, "magnetic_order": "ferromagnetic"}, "run_times": {"this_property": ["Our DFT code, r²SCAN single point with Bader charges (12 atoms, 480 k-points, spin-polarised): 71 s on 16 vCPUs (AMD EPYC)."]}}